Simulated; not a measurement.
{"material": "amorphous Bi₅₈W₁₈Nb₁₂Ta₁₂ oxide", "nominal_atomic_percent": {"Bi": 19.27, "Nb": 3.99, "O": 66.78, "Ta": 3.99, "W": 5.98}, "how_its_cells_were_made": "The learned potential PET-MAD-S 1.6 cooled 6 melts of about 100 atoms (starting temperature 3500 to 3900 K) at 76 to 86 K/ps, with its pressure corrected to DFT's, to 45% of their starting temperature, and then to 300 K in a few ps. VASP, in r²SCAN+rVV10 without spin, then relaxed each glass's atoms and volume at 0 K. Springs kept the hot anions from pairing. So fast a quench leaves more disorder than a real glass has, and the composition may really crystallise or unmix.", "cell": "Number 1 of 5. One cell's values scatter about the glass's.", "atoms_in_the_cell": {"Bi": 20, "Nb": 4, "O": 68, "Ta": 4, "W": 6}, "structure": {"method": "A learned potential's quench, last relaxed in r²SCAN+rVV10 by our DFT code.", "cubic_cell_side_angstrom": 11.683, "positions_angstrom": {"Bi": [[2.73, 3.94, 10.05], [11.36, 8.78, 7.25], [4.52, 9.32, 2.87], [0.9, 1.73, 5.33], [6.03, 7.88, 8.67], [5.63, 4.07, 6.57], [7.96, 2.8, 4.31], [8.6, 6.54, 5.72], [5.07, 5.78, 0.33], [7.5, 11.48, 2.22], [4.33, 1.15, 4.45], [8.53, 6.8, 2.34], [7.12, 11.47, 7.17], [0.95, 5.61, 6.82], [1.45, 11.65, 2.09], [11.29, 5.1, 11.37], [1.23, 8.34, 0.86], [8.7, 0.15, 10.17], [1.1, 10.67, 10.06], [4.75, 10.89, 11.02]], "Nb": [[7.09, 8.86, 0.12], [9.74, 8.31, 10.11], [6.18, 2.69, 9.7], [4.76, 2.12, 1.21]], "O": [[11.07, 2.6, 7.11], [8.74, 10.81, 8.29], [8.67, 0.01, 4.37], [11.13, 10.77, 2.97], [2.48, 6.75, 5.72], [7.5, 7.21, 4.04], [11.26, 7.01, 6.16], [9.67, 7.76, 8.35], [4.11, 8.86, 5.43], [9.68, 4.84, 7.27], [7.88, 9.22, 1.78], [6.75, 6.98, 0.95], [5.89, 10.91, 3.44], [8.62, 2.06, 6.34], [10.15, 3.0, 4.15], [7.57, 2.52, 10.95], [8.94, 2.19, 1.51], [5.03, 1.68, 11.02], [5.92, 2.3, 5.47], [5.16, 9.14, 0.8], [4.19, 11.58, 6.32], [0.86, 3.0, 2.89], [0.63, 3.8, 9.3], [2.33, 8.68, 10.78], [7.44, 3.43, 8.3], [3.66, 3.68, 0.56], [9.83, 9.14, 5.11], [8.85, 9.8, 11.05], [6.76, 0.76, 9.05], [3.54, 2.76, 2.77], [3.79, 0.5, 1.34], [7.95, 7.6, 10.51], [0.73, 4.62, 4.9], [9.03, 4.7, 11.6], [11.16, 5.19, 1.82], [3.89, 8.39, 8.26], [2.19, 1.76, 9.4], [2.29, 5.44, 2.3], [11.36, 0.65, 9.97], [5.49, 4.34, 10.17], [1.98, 6.0, 10.87], [9.89, 5.83, 4.18], [4.27, 4.78, 4.94], [8.15, 4.57, 2.48], [3.05, 2.14, 6.06], [1.26, 0.93, 7.41], [6.13, 9.46, 10.09], [2.38, 9.74, 2.15], [6.18, 3.86, 0.98], [1.17, 7.54, 8.4], [4.63, 7.01, 10.23], [6.74, 11.14, 0.15], [11.12, 9.57, 9.52], [6.19, 1.7, 2.32], [5.47, 6.7, 6.33], [4.47, 7.07, 3.4], [0.46, 10.24, 0.35], [4.62, 2.37, 8.32], [3.04, 5.55, 8.43], [1.23, 3.54, 0.3], [7.51, 4.57, 5.51], [10.84, 7.33, 11.3], [2.07, 0.31, 4.11], [11.2, 11.56, 5.72], [9.83, 2.51, 9.22], [5.86, 9.73, 7.39], [2.06, 9.81, 6.96], [3.7, 11.19, 8.63]], "Ta": [[2.71, 7.12, 9.46], [3.25, 1.15, 7.81], [0.22, 2.03, 8.78], [11.09, 4.49, 3.61]], "W": [[10.19, 10.76, 4.5], [4.16, 6.57, 5.09], [9.22, 3.18, 7.62], [2.17, 3.77, 1.89], [8.06, 3.57, 0.89], [3.82, 9.79, 6.93]]}}, "density": {"method": "The volume that VASP's r²SCAN+rVV10 gave after the learned potential's quench.", "known_error": "It was 4% from the measured density (root mean square) in 45 oxide glasses and dense films.", "g_per_cm3": 7.77}, "thermal_conductivity": {"method": "Calculated by the harmonic theory of Allen and Feldman, in r²SCAN+rVV10 without spin, by our plane-wave PAW DFT code. That relaxed the cell's atoms again at its volume, to 0.003 eV/Å, and found its force constants by perturbation theory, at 500 eV and Γ. They were interpolated to 4×4×4 wavevectors, with the long-ranged forces of the Born charges. A mode's diffusivity sums its couplings to the others by the heat flux, and we gave that sum's delta function a Gaussian's standard deviation of 0.9 meV, which is four spacings of the lower half of the modes. The modes have Bose–Einstein statistics, and the structure is frozen at every temperature. Anharmonicity, the long free paths of sound waves, any electrons' heat and a film's interfaces are left out.", "known_error": "It usually reads low, and it failed its check on films. For about 55 bulk oxide glasses at room temperature, it gave a median 0.8 of the measured value, and 0.65 to 1.1 for eight in ten. About a quarter of those were measured as diffusivities, which we multiplied by our own heat capacities. For 19 oxide and nitride films the median was 0.8 too, but that range was 0.5 to 1.6, and it predicted the changes between one laboratory's films no better than assuming none. In–Zn and In–Ga–Zn oxides read 0.45 to 0.75, and no oxide of Hf or Zr could be checked. Other temperatures are nearly unchecked, and the cold values can be much lower still, as Si₃N₄'s was at 100 K.", "cautions": ["Some of these results are doubtful; see the notes after them."], "at_300_k_w_per_m_k": 0.523, "along_x_y_and_z_at_300_k_w_per_m_k": [0.546, 0.512, 0.513], "by_temperature_w_per_m_k": {"100 K": 0.282, "150 K": 0.375, "200 K": 0.442, "250 K": 0.49, "300 K": 0.523, "400 K": 0.566, "500 K": 0.59, "600 K": 0.604}, "notes_on_the_results": {"cautions": ["In this cell, some interpolated modes away from Γ are imaginary, and are left out."]}}, "dielectric_response": {"method": "Perturbation theory in r²SCAN+rVV10 by our DFT code, on a shifted 2×2×2 mesh, with the ions' part from the harmonic modes at Γ. One soft mode can dominate that part in a cell.", "known_error": "These weren't themselves checked against measurements. In 356 oxide cells both constants were a median 2% above those of a method in VASP, whose static constant erred by about 25% against measured oxides. That one was 1.6 to 1.8 times too high for five of nine films with much La or Zr, and only 0.4 to 0.6 of the four highest measured constants, those of Nb₂O₅, SrTa₂O₆, LaLuO₃ and a bismuth borate.", "electronic_dielectric_constant": 4.82, "static_dielectric_constant": 27.2, "mean_born_charges_e": {"Bi": 4.31, "Nb": 5.94, "O": -2.44, "Ta": 5.79, "W": 5.45}}, "notes_on_the_results": {"remarks": ["One melt gave no relaxation. The relaxation stalled."]}, "run_times": ["r²SCAN+rVV10 relaxation, perturbation theory with a field and Allen–Feldman sums in our DFT code (102 atoms): 736 s on 16 vCPUs (AMD EPYC)."]}